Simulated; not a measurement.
{"formula": "NbCoRuRh", "space_group": "Pmmm", "property": "magnetic moments under pressure", "method": {"name": "r²SCAN, from cells of slightly less and more volume with the shape and atoms relaxed, at 0 K", "program": "dft", "known_error": "In our tests of r²SCAN on three strongly magnetic metals, the net moment's fall with pressure was within 12% of the measured one in two of them, but three times too small in YFe₂, and in 29 crystals whose d ln m/d ln V was 1 or more, another meta-GGA found no magnetic order in half, and typically differed by a factor of two in the rest."}, "notes": ["The remaining notes are on the crystal's structure and ground state.", "r²SCAN puts the magnetic metals Cr, Fe and Co too low in energy beside many of their compounds, so one that has been made can seem unstable, most of all where that element is among its competing phases.", "r²SCAN can give a metal moments that are too large, or that the real one lacks, and can choose the wrong order."], "structure": {"cell": {"a": 3.671, "b": 3.905, "c": 3.869}, "sites": [["Nb", "1a", 0, 0, 0], ["Co", "1g", 0, 0.5, 0.5], ["Ru", "1f", 0.5, 0.5, 0], ["Rh", "1d", 0.5, 0, 0.5]], "relaxed_in": "r²SCAN", "starting_structure": "a calculated one from the Alexandria database"}, "values": {"log_moment_slope_with_log_volume": 2.2, "hydrostatic_bulk_modulus_GPa": 237}, "ground_state": {"method": "r²SCAN", "program": "dft", "energy_above_hull_meV_per_atom": 55, "magnetic_order": "antiferromagnetic"}, "notes_on_the_results": {"notes": ["With 2% less and more volume (steps of 0.02 in ln V), and the shape and atoms relaxed, in the same magnetic order, the pressure changes by +4.96 and −4.53 GPa, which is a bulk modulus of 237 GPa. Each 1% of volume changes a by 0.19%, b by 0.47% and c by 0.35%.", "The integral of the spin density's size, which is 0.53 μB per atom, changes by −4.53% when squeezed and by +4.29% when stretched, so d ln m/d ln V is 2.20."]}, "run_times": {"this_property": ["r²SCAN relaxation in a fixed cell, 6 runs (8 atoms, 800 k-points, spin-polarised, 1 step): 10 to 32 s each on 16 vCPUs, summing to 2.0 min."]}}